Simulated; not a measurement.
{"formula": "Pd2Ag3Au4", "space_group": "C2/m", "property": "plasma frequency and Fermi velocity", "method": {"name": "r²SCAN", "program": "The DFT code and BoltzTraP2 26.3.1", "known_error": "In our tests on 28 metals, its plasma frequencies missed the measured ones by 13% in the median and were mostly too high, most of all in the magnets Fe and FeSn, at 1.7 and 2.6 times the measured."}, "notes": ["BoltzTraP2 interpolated the bands from 3094 irreducible k-points. The sums over the Fermi surface are at 300 K, without spin–orbit coupling. The plasma frequency is Drude's, unscreened. All electrons are taken to have one mean free path λ, which isn't calculated. Correlations that make electrons heavier are left out."], "values": {"plasma_frequency_eV": 5.82, "rms_fermi_velocity_1e5_m_per_s": 9.14, "resistivity_times_mean_free_path_1e-16_ohm_m2": 14.1, "lowest_plasma_frequency_eV": 5.62, "highest_plasma_frequency_eV": 6.14, "resistivity_times_mean_free_path_along_best_axis_1e-16_ohm_m2": 13.1, "resistivity_times_mean_free_path_along_worst_axis_1e-16_ohm_m2": 14.7}, "structure": {"cell": {"a": 12.276, "b": 4.128, "c": 6.301, "beta": 108.69}, "sites": [["Pd", "4i", 0.3343, 0, 0.999], ["Ag", "2a", 0, 0, 0], ["Ag", "4i", 0.1132, 0, 0.6718], ["Au", "4i", 0.2232, 0, 0.3256], ["Au", "4i", 0.445, 0, 0.6689]], "relaxed_in": "r²SCAN", "starting_structure": "a calculated one from the Alexandria database"}, "ground_state": {"method": "r²SCAN", "program": "dft", "energy_above_hull_meV_per_atom": 10, "magnetic_order": "none"}, "notes_on_the_results": {"notes": ["The plasma frequency is 6.14 eV at 24° from [101], 5.69 at 13° from [10−1] and 5.62 along b, with a root mean square of 5.82. On their own k-mesh, these sums have 0.26 states per eV and atom at the Fermi level.", "The resistivity times λ is 13.1 × 10⁻¹⁶ Ω m² at 16° from [101], 14.5 along b and 14.7 at 21° from [10−1], with a harmonic mean of 14.1.", "The remaining notes are on the crystal's structure and ground state.", "Another structure of this formula, one from Alexandria in space group C2/m too but with its atoms arranged differently, lies 8 meV per atom below the crystal."]}, "run_times": {"this_property": ["r²SCAN single point with band energies, 10 runs (9 atoms, 336 k-points): from 15 s (bands at 1,031 k-points) to 40 s (bands at 1,032 k-points) on 16 vCPUs, summing to 4.5 min.", "BoltzTraP2, band interpolation and Boltzmann transport, 4 runs (9 atoms): from 11 s (5 bands, 429 irreducible k-points) to 80 s (5 bands, 3,094 irreducible k-points) on 4 vCPUs (AMD EPYC), summing to 2.0 min.", "Together these used 80 vCPU-minutes."]}}